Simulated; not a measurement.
{"formula": "HgSbAs", "space_group": "R3m", "property": "band gap", "method": {"name": "HSE06, without phonons or spin–orbit coupling, but for the values that name the coupling", "program": "dft", "known_error": "In our tests HSE06 closed several narrow gaps, of up to 0.3 eV, and an optical one of 0.75 eV. A zero can also be false where the real crystal has a lower symmetry."}, "caution": "The crystal's structure or ground state is in some doubt; see the notes after the results.", "values": {"band_gap_eV": 0.0, "band_gap_with_spin_orbit_eV": 0.0}, "structure": {"cell": {"a": 3.865, "c": 19.98}, "sites": [["Hg", "3a", 0, 0, 0], ["Sb", "3a", 0, 0, 0.4699], ["As", "3a", 0, 0, 0.2113]], "relaxed_in": "r²SCAN+rVV10", "starting_structure": "a calculated one from the Alexandria database"}, "ground_state": {"method": "r²SCAN+rVV10", "program": "dft", "energy_above_hull_meV_per_atom": 75, "band_gap_eV": 0.0, "band_gap_with_spin_orbit_eV": 0.0, "magnetic_order": "none"}, "notes_on_the_results": {"notes": ["When HSE06 is made self-consistent with spin–orbit coupling, there is still no gap.", "The remaining notes are on the crystal's structure and ground state.", "The crystal's strongest bonds, judged by their lengths, formed layers before its relaxation, and now form a three-dimensional network."]}, "run_times": {"this_property": ["HSE06 single point with band energies (3 atoms, 196 k-points, bands at 3 k-points): 38 s on 16 vCPUs (AMD EPYC).", "r²SCAN+SOC single point with band energies (3 atoms, 432 k-points, with a search for the band edges): 16 s on 16 vCPUs (AMD EPYC).", "HSE06+SOC single point with band energies (3 atoms, 196 k-points, bands at 3 k-points): 81 s on 16 vCPUs (AMD EPYC).", "r²SCAN single point, 2 runs (3 atoms): 2 s (108 k-points) and 24 s (2,916 k-points) on 4 vCPUs (AMD EPYC).", "r²SCAN single point with band energies (3 atoms, 500 k-points, bands at 300 k-points): 18 s on 4 vCPUs (AMD EPYC).", "Together these used 39 vCPU-minutes."]}}